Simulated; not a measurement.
{"formula": "La2Ir", "space_group": "Pnma", "property": "orbital make-up of the electronic states", "method": {"name": "r²SCAN, with Löwdin's projections of the states", "program": "our DFT code", "known_error": "In our tests on 61 crystals, our DFT code and VASP agreed within 0.05 eV on a centre and 1 point on a share nine times in ten, but another choice of orbitals often changes a share by 10 to 60% of itself, and typically moves a centre by 0.1 eV, or by 0.3 for an early metal's d and 0.7 for a metal's p."}, "notes": ["Our DFT code projects the states on free atoms' orbitals, made orthogonal by Löwdin's method, and our own script averages over energy, so counts and shares are approximate.", "A shell's centre is the mean energy of the middle 80% of its filled states, over all its element's atoms, and its marks are the means around their 10% and 90% points. Its count includes its share of the bonds, so a formally empty shell has one too.", "Energies are from the Fermi level, and states are counted down to −12 eV, or −17 for La 5d. A shell may have gaps between its marks, so its centre is a mean and needn't be a level. Weight in a distant band can pull a mark far out, and the centre too.", "Densities of states are of both spins, and are converged to about 5%, except beside narrow peaks and in dips. Those at the Fermi level are averaged over about 0.1 eV, so beside a steep edge they take in its tail.", "The rest of the states lies in shells that aren't named, such as most elements' outer s, or in no orbital, as between the atoms. Most metals' empty p shells aren't projected on, so their neighbours' counts and shares take in part of that weight.", "The d shell of La is wide enough to take in part of the neighbours' states, so its weight in the filled states and at the Fermi level can be too high.", "The f shell of La is empty in the free atom, so its count is mixed in from other states, and its weight in the filled states and at the Fermi level depends much on the projection.", "These states are calculated without spin–orbit coupling, which would split Ir 5d."], "structure": {"cell": {"a": 7.321, "b": 5.233, "c": 8.87}, "sites": [["La", "4c", -0.004, 0.25, 0.1591], ["La", "4c", 0.3724, 0.25, 0.8956], ["Ir", "4c", 0.2529, 0.25, 0.561]], "relaxed_in": "r²SCAN", "starting_structure": "a calculated one from the Alexandria database"}, "values": {"filled_shells": {"La 5d": {"electrons_per_atom": 2.2, "centre_eV": -2.09, "lower_mark_eV": -3.6, "upper_mark_eV": -0.3}, "La 4f": {"electrons_per_atom": 0.2, "centre_eV": -2.19, "lower_mark_eV": -3.2, "upper_mark_eV": -0.3}, "Ir 5d": {"electrons_per_atom": 7.9, "centre_eV": -2.7, "lower_mark_eV": -3.3, "upper_mark_eV": -2.2}}, "states_at_the_fermi_level_per_eV_per_atom": 0.83, "mean_states_per_eV_per_atom_in_ranges_from_the_fermi_level": {"−1.5 to 0 eV": 0.67, "−0.3 to 0 eV": 0.72, "0 to 0.3 eV": 0.96, "0 to 1.5 eV": 1.02}, "shares_at_the_fermi_level_percent": {"La 5d": 66, "Ir 5d": 10, "La 4f": 7, "the rest": 17}, "states_at_the_fermi_level_per_eV_per_atom_of_its_element": {"La 5d": 0.83, "La 4f": 0.086, "Ir 5d": 0.24}}, "ground_state": {"method": "r²SCAN", "program": "our DFT code", "energy_above_hull_meV_per_atom": 5, "magnetic_order": "none"}, "notes_on_the_results": {"notes": ["Within 1.5 eV of the Fermi level the density of states, per eV and atom and averaged over about 0.1 eV, is highest (2.20) at the upper end of that range. Unaveraged, it is under 0.002, as in a gap or a very light band, from about −2.14 to −1.44 eV.", "The remaining notes are on the crystal's structure and ground state.", "The crystal lies 5 meV per atom above another structure of this formula, one from Alexandria in space group Pnma too but with its atoms arranged differently."]}, "run_times": {"this_property": ["Our DFT code, r²SCAN single point with density of states (12 atoms, 140 k-points, 936-point k-mesh for the density of states): 59 s on 16 vCPUs (Intel Xeon)."]}}